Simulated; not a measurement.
{"material": "amorphous SiO₂/largely crystalline HfO₂ with an oxide layer of 50% Ba and 50% In, at 3.6×10¹⁴ cations/cm²", "family": "thinner and thicker dipole layers between amorphous silica and largely crystalline hafnia", "design": {"dopant": "Ba", "codopant": "In", "share": 50, "cations": 4}, "added_cations_1e14_per_cm2": {"Ba": 1.81, "In": 1.81}, "method": "Learned potentials made this structure. NEP89 quenched the two films, and PET-MAD relaxed them, and then, with every mass set to 25 u, melted the middle of the stack at 5000 K, held it at 3200 K for 4.5 ps, cooled it to 1400 K in 9 ps and then to 100 K, and relaxed it. r²SCAN at 500 eV (PAW, Γ point, dipole correction) then relaxed it for up to 12 steps, towards 0.12 eV/Å. Atoms tagged 0 stayed where the potentials put them, and those tagged 2 moved as one body. The undoped stacks' and crystalline oxides' values were calculated beforehand in the DFT code, with the same PAW files. A threshold shift is the vacuum step of a blank, which is the same stack with a layer of HfO₂, less this stack's. The blank's layer has as many cations as this one. What HSE06 adds to the blank is taken from a blank with eight. No cell was tested for whether bonds still join the silica to the hafnia.", "check_against_measurements": "At this dose the method failed its check. With La, Al and Y, mean shifts from the blank were 0.165 V off, where predicting no shift gives 0.166, though the three came out in the measured order. From the stack with no layer, which wasn't the check's zero, they were 0.05 V off. The measured values were interpolated or scaled from other doses, and the other elements and quantities are unchecked at this one. No measured shift was compared for Ba. No measured shift was compared for In.", "limits": "There is no silicon channel, gate metal or fixed charge, and the layer was put at the interface by hand. The potentials have no explicit long-range electrostatics. PET-MAD's energies favour large dipoles more than r²SCAN's do, so it probably exaggerates differences between layers. The slab's free faces can set its gap. The melt's height is fixed by an assumed volume for each oxide, which the added thickness mostly repeats.", "note": "This is one small glass. Its step scatters from glass to glass by 0.6 to 1.2 V, depending on the layer, so only the mean of many is a prediction. A state's shares are as the DFT code divides it among the atoms, and another division would give other shares.", "zero_of_the_shifts": "The blank only adds HfO₂ to HfO₂, which should shift nothing, yet its vacuum step lies 0.21 ± 0.05 V from that of the stack with no layer, for an unknown cause. So the zero of these shifts is unsure by about that much, and those from the blank were mostly more negative than the measured ones.", "threshold_shift_of_all_cells_V": {"mean": -0.468, "standard_error": 0.082, "cells": 128, "mean_from_the_stack_with_no_layer": -0.255}, "r2SCAN": {"vacuum_step_hafnia_less_silica_eV": -0.211, "slab_gap_eV": 2.728, "highest_filled_state_shares": {"O": 0.95, "Si": 0.0, "Hf": 0.04, "Ba": 0.0, "In": 0.0}, "lowest_empty_state_shares": {"O": 0.51, "Si": 0.02, "Hf": 0.05, "Ba": 0.03, "In": 0.39}, "threshold_shift_V": -1.521, "largest_force_left_eV_per_angstrom": 0.277, "dopants": {"Ba": {"effective_coordination_number": 6.81, "oxygen_bond_angstrom": 2.87, "share_of_its_oxygens_on_Si": 0.5, "share_of_its_oxygens_on_Hf": 0.79}, "In": {"effective_coordination_number": 3.89, "oxygen_bond_angstrom": 2.051, "share_of_its_oxygens_on_Si": 0.62, "share_of_its_oxygens_on_Hf": 0.62}}, "Si_O_Si_bridges": 42, "oxygens_on_one_Si": 11, "O_O_bonds": 0}, "structure_from_the_learned_potentials": {"cell_angstrom": [10.5, 10.5, 28.0], "elements": "O O O O Si O O Si Si Si O O Si O O O O Si Si O O O O O Si Si O Si O O O O O Si Si Si O Si Si Si Si O O O O O O Si O O O O O O O O O O Si Si Si O O Si O O Si O O O Si O O O O O Hf O O Hf O O O O Hf O O O O O O O Hf O Hf O Hf O O Hf O O Hf Hf Hf Hf O Hf Hf O O Hf O O Hf O O O O O O Hf Hf O Hf O O O O O Hf Hf Hf O O Hf O Hf O O Hf O O O O Ba O O Ba In O In O", "tags": "101101000001100010010001011001010111111110001101100101011110111010010001211112222122122111112211122211121112211212122121211121121212222212211222111111111", "positions_angstrom": [[2.083, 7.97, 9.999], [8.428, 9.501, 7.51], [2.928, 0.08, 14.537], [9.861, 5.275, 12.882], [6.46, 1.243, 6.034], [8.485, 8.149, 12.431], [7.334, 5.438, 5.751], [0.918, 10.482, 6.548], [5.293, 10.36, 8.278], [8.407, 6.592, 6.209], [3.147, 2.494, 6.117], [9.83, 1.426, 11.285], [7.262, 8.09, 11.393], [2.041, 4.934, 6.087], [6.105, 4.55, 8.0], [6.341, 0.931, 7.626], [5.13, 10.253, 9.844], [0.314, 2.493, 8.361], [7.405, 8.448, 8.206], [1.863, 1.164, 12.397], [0.814, 1.424, 7.27], [8.409, 8.034, 5.379], [5.873, 8.886, 7.817], [4.031, 7.057, 11.573], [0.693, 5.272, 6.955], [4.986, 10.116, 11.436], [5.195, 1.136, 11.932], [3.574, 0.929, 6.162], [9.287, 2.164, 8.754], [5.1, 2.668, 9.721], [3.861, 0.274, 7.638], [3.508, 9.525, 11.752], [2.281, 0.068, 5.65], [0.895, 9.29, 9.361], [2.832, 8.071, 11.568], [10.335, 4.471, 11.558], [4.981, 5.234, 13.14], [0.812, 6.81, 9.611], [8.842, 2.262, 10.32], [9.384, 5.263, 14.459], [1.467, 0.57, 13.875], [7.872, 6.982, 7.701], [10.147, 10.115, 5.599], [5.003, 0.852, 5.364], [6.132, 9.126, 12.008], [10.285, 8.083, 9.609], [0.218, 3.897, 7.62], [5.99, 2.227, 11.008], [7.378, 1.625, 10.433], [9.927, 5.966, 6.184], [1.153, 6.205, 8.182], [6.612, 6.603, 11.535], [7.592, 0.254, 5.373], [0.364, 9.932, 13.798], [3.555, 4.084, 8.127], [9.071, 3.84, 10.753], [1.758, 7.629, 12.654], [4.815, 5.132, 10.28], [0.948, 1.698, 11.151], [6.264, 4.364, 6.369], [5.153, 5.893, 11.675], [1.112, 0.014, 10.282], [0.516, 5.691, 10.678], [4.898, 4.13, 9.041], [1.254, 2.449, 9.681], [6.743, 2.852, 5.919], [3.355, 4.049, 6.502], [0.932, 3.365, 11.943], [0.94, 9.397, 7.752], [4.732, 4.597, 5.813], [8.635, 9.6, 5.901], [7.518, 8.463, 9.836], [4.368, 9.706, 20.821], [8.237, 2.676, 16.826], [9.241, 0.401, 16.138], [8.055, 8.173, 19.046], [10.209, 2.338, 16.322], [7.137, 0.96, 22.581], [1.84, 9.704, 20.615], [0.597, 2.706, 22.203], [7.137, 7.962, 22.592], [7.527, 2.13, 14.264], [7.137, 4.455, 22.587], [4.694, 4.46, 22.629], [4.276, 1.187, 15.907], [4.694, 7.954, 22.632], [4.373, 2.708, 20.816], [1.413, 8.616, 16.325], [5.882, 1.597, 17.238], [10.019, 6.79, 14.86], [8.373, 4.406, 19.052], [10.197, 4.152, 15.274], [5.842, 2.707, 22.209], [9.616, 9.706, 20.824], [6.376, 3.686, 13.868], [3.708, 9.987, 17.104], [7.074, 2.944, 18.393], [4.695, 0.959, 22.632], [7.088, 6.215, 20.632], [5.841, 9.706, 22.213], [8.769, 6.52, 17.097], [0.146, 8.472, 18.386], [7.299, 0.948, 15.809], [0.592, 6.207, 22.206], [2.256, 2.8, 18.459], [2.031, 9.711, 18.335], [3.097, 7.928, 18.905], [3.254, 7.956, 21.1], [5.837, 6.207, 22.213], [2.982, 2.522, 16.652], [3.312, 4.484, 18.919], [8.501, 7.958, 21.114], [4.808, 2.791, 14.698], [7.087, 9.708, 20.628], [7.436, 6.1, 18.477], [4.371, 6.209, 20.813], [9.95, 4.46, 22.634], [2.983, 0.95, 19.045], [1.89, 7.96, 22.579], [7.35, 9.559, 17.061], [9.617, 6.21, 20.82], [0.28, 7.051, 16.924], [6.36, 9.186, 18.687], [0.567, 0.579, 17.902], [3.257, 4.458, 21.098], [4.224, 6.993, 15.984], [1.89, 5.956, 17.114], [1.844, 2.709, 20.615], [6.1, 4.665, 17.89], [1.891, 4.454, 22.572], [3.705, 6.295, 17.929], [3.259, 0.957, 21.098], [8.505, 4.459, 21.112], [9.95, 0.958, 22.632], [9.62, 2.71, 20.82], [0.596, 9.704, 22.205], [5.705, 7.384, 18.248], [8.508, 0.958, 21.11], [1.89, 0.955, 22.569], [8.224, 0.867, 18.989], [9.336, 10.022, 17.979], [1.841, 6.213, 20.619], [9.948, 7.955, 22.636], [7.093, 2.712, 20.626], [0.496, 3.267, 17.829], [6.709, 7.623, 15.078], [5.726, 10.4, 15.102], [6.398, 3.458, 11.927], [2.476, 4.081, 14.346], [10.348, 8.106, 13.204], [7.757, 5.165, 14.494], [3.252, 8.724, 15.471], [0.978, 1.805, 14.813]]}, "structure_after_r2SCAN": {"cell_angstrom": [10.5, 10.5, 28.0], "elements": "O O O O Si O O Si Si Si O O Si O O O O Si Si O O O O O Si Si O Si O O O O O Si Si Si O Si Si Si Si O O O O O O Si O O O O O O O O O O Si Si Si O O Si O O Si O O O Si O O O O O Hf O O Hf O O O O Hf O O O O O O O Hf O Hf O Hf O O Hf O O Hf Hf Hf Hf O Hf Hf O O Hf O O Hf O O O O O O Hf Hf O Hf O O O O O Hf Hf Hf O O Hf O Hf O O Hf O O O O Ba O O Ba In O In O", "tags": "101101000001100010010001011001010111111110001101100101011110111010010001211112222122122111112211122211121112211212122121211121121212222212211222111111111", "positions_angstrom": [[1.973, 8.025, 9.976], [8.428, 9.501, 7.51], [2.553, 0.426, 14.627], [9.435, 5.639, 12.622], [6.46, 1.243, 6.034], [8.312, 8.323, 12.378], [7.334, 5.438, 5.751], [0.918, 10.482, 6.548], [5.293, 10.36, 8.278], [8.407, 6.592, 6.209], [3.147, 2.494, 6.117], [9.742, 1.658, 11.338], [7.098, 8.159, 11.367], [2.041, 4.934, 6.087], [6.105, 4.55, 8.0], [6.341, 0.931, 7.626], [5.093, 10.287, 9.837], [0.314, 2.493, 8.361], [7.405, 8.448, 8.206], [1.78, 1.464, 12.378], [0.814, 1.424, 7.27], [8.409, 8.034, 5.379], [5.873, 8.886, 7.817], [3.811, 7.082, 11.581], [0.693, 5.272, 6.955], [4.866, 10.203, 11.419], [5.12, 1.204, 11.93], [3.574, 0.929, 6.162], [9.287, 2.164, 8.754], [5.074, 2.694, 9.741], [3.861, 0.274, 7.638], [3.383, 9.629, 11.714], [2.281, 0.068, 5.65], [0.754, 9.328, 9.35], [2.684, 8.186, 11.542], [10.06, 4.714, 11.475], [4.792, 5.223, 13.075], [0.748, 6.875, 9.553], [8.758, 2.365, 10.277], [9.061, 5.797, 14.208], [1.202, 0.976, 13.85], [7.872, 6.982, 7.701], [10.147, 10.115, 5.599], [5.003, 0.852, 5.364], [5.963, 9.174, 12.011], [10.166, 8.082, 9.495], [0.218, 3.897, 7.62], [5.954, 2.285, 11.044], [7.322, 1.681, 10.424], [9.927, 5.966, 6.184], [1.153, 6.205, 8.182], [6.423, 6.693, 11.54], [7.592, 0.254, 5.373], [0.064, 10.389, 13.692], [3.555, 4.084, 8.127], [8.912, 3.983, 10.589], [1.582, 7.896, 12.657], [4.749, 5.187, 10.236], [0.808, 2.108, 11.267], [6.264, 4.364, 6.369], [4.974, 5.949, 11.648], [0.857, -0.014, 10.341], [0.439, 5.784, 10.625], [4.898, 4.13, 9.041], [1.214, 2.54, 9.723], [6.743, 2.852, 5.919], [3.355, 4.049, 6.502], [0.671, 3.659, 11.982], [0.94, 9.397, 7.752], [4.732, 4.597, 5.813], [8.635, 9.6, 5.901], [7.441, 8.493, 9.827], [3.796, 10.052, 20.478], [7.526, 3.128, 16.668], [8.826, 0.861, 15.981], [7.58, 8.583, 18.71], [9.515, 2.824, 15.774], [6.564, 1.306, 22.237], [1.266, 10.05, 20.271], [0.024, 3.052, 21.86], [6.564, 8.308, 22.249], [7.808, 2.577, 14.243], [6.564, 4.801, 22.244], [4.121, 4.806, 22.286], [3.914, 1.39, 15.971], [4.121, 8.3, 22.288], [3.8, 3.054, 20.472], [1.084, 8.946, 16.151], [5.454, 1.542, 17.413], [9.735, 7.261, 14.626], [7.695, 4.802, 18.715], [9.894, 4.699, 14.997], [5.269, 3.053, 21.866], [9.043, 10.052, 20.48], [6.358, 3.946, 13.886], [3.596, 10.101, 17.019], [6.324, 3.45, 18.147], [4.122, 1.305, 22.288], [6.515, 6.561, 20.288], [5.268, 10.052, 21.869], [8.391, 6.861, 16.835], [-0.262, 8.698, 18.159], [6.852, 1.337, 15.651], [0.019, 6.553, 21.862], [1.668, 3.074, 18.121], [1.586, 9.948, 18.089], [2.622, 8.154, 18.608], [2.681, 8.303, 20.757], [5.264, 6.554, 21.869], [2.732, 2.943, 16.395], [2.724, 4.768, 18.61], [7.928, 8.304, 20.771], [5.194, 2.868, 15.069], [6.514, 10.054, 20.284], [6.943, 6.633, 18.169], [3.798, 6.555, 20.469], [9.376, 4.806, 22.291], [2.549, 1.285, 18.66], [1.318, 8.306, 22.235], [6.993, 9.907, 16.686], [9.044, 6.556, 20.476], [-0.067, 7.336, 16.718], [5.805, 9.82, 18.248], [0.143, 0.785, 17.855], [2.684, 4.804, 20.754], [3.868, 7.165, 15.65], [1.576, 6.236, 16.724], [1.271, 3.055, 20.271], [5.358, 5.215, 17.666], [1.318, 4.8, 22.228], [3.43, 6.547, 17.69], [2.686, 1.303, 20.755], [7.932, 4.805, 20.769], [9.377, 1.304, 22.289], [9.047, 3.056, 20.477], [0.023, 10.05, 21.861], [5.258, 7.885, 17.88], [7.934, 1.304, 20.766], [1.317, 1.301, 22.225], [7.733, 1.108, 18.698], [8.905, 10.31, 17.79], [1.268, 6.559, 20.276], [9.375, 8.301, 22.293], [6.52, 3.059, 20.282], [-0.044, 3.488, 17.336], [6.352, 8.095, 14.839], [5.328, 10.758, 14.877], [6.356, 3.509, 11.964], [2.178, 4.671, 14.498], [10.184, 8.586, 13.028], [7.452, 5.633, 14.339], [2.939, 8.943, 15.324], [0.631, 2.258, 14.647]]}, "run_times": ["melt and quench of 2 cells with the learned potential PET-MAD, 64 runs (153 atoms): 2,117 to 4,718 s each on 4 vCPUs (AMD EPYC, Intel Xeon).", "r²SCAN relaxation, 128 runs (153 atoms): 93 to 873 s each on 16 vCPUs (AMD EPYC, Intel Xeon).", "HSE06 single point, 4 runs (153 atoms): 339 to 853 s each on 16 vCPUs (AMD EPYC, Intel Xeon)."]}